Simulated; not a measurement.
{"formula": "Rb2UGeTe4", "space_group": "P2/m", "property": "electric field gradients and quadrupole couplings", "method": {"name": "r²SCAN+rVV10", "program": "dft", "known_error": "In our tests on 74 crystals, none a known magnet or with a U, 83 quadrupole couplings lay typically 10% from the measured ones, but small ones can be far off, and in four salts with nearly degenerate d orbitals Fe's Mössbauer splittings were mostly 1.6 to 3 times too large."}, "notes": ["The gradients are for atoms at rest. Vzz is the tensor's principal value of largest size. A coupling is the size of eQVzz/h, for the isotope's tabulated quadrupole moment Q (Stone, IAEA, INDC(NDS)-0833, 2021). A site's number counts its element's sites in the structure's order.", "Spin–orbit coupling is left out, which can move the gradients at and beside U and Te. In our tests it moved some heavy elements' by next to nothing, and Bi's in Bi₂Se₃ by over half.", "The gradients are those of the magnetic state, whose order, uneven filling of the orbitals or slight distortion can give a site a gradient or an asymmetry that the structure's symmetry forbids. Where it makes a site's atoms differ, the largest is given. An NQR line leaves out the hyperfine field of that order, which would split it.", "The remaining notes are on the crystal's structure and ground state.", "A partly filled 5f shell has several states in r²SCAN, and a calculation can end in one that is up to 0.1 eV per atom above the lowest, with another gap and another ranking of the magnetic orders.", "The ground state's moments on uranium are the spins alone, without the orbital moments that spin–orbit coupling brings. The real moments on uranium, and their order, may be quite different, or they may vanish.", "The ground state's two gaps alone don't show whether spin–orbit coupling has inverted the bands.", "With spin–orbit coupling a gap in r²SCAN+rVV10 is usually too narrow, unless the bands are inverted, so it needn't be nearer the real one than the gap without.", "r²SCAN+rVV10 can choose the wrong magnetic order, or give one to a crystal that really has none."], "caution": "The crystal's structure or ground state is in some doubt; see the notes after the results.", "structure": {"cell": {"a": 7.774, "b": 4.516, "c": 8.69, "beta": 107.04}, "sites": [["Rb", "1a", 0, 0, 0], ["Rb", "1e", 0.5, 0.5, 0], ["U", "1f", 0, 0.5, 0.5], ["Ge", "1g", 0.5, 0, 0.5], ["Te", "2m", 0.2368, 0, 0.6982], ["Te", "2n", 0.2678, 0.5, 0.308]], "relaxed_in": "r²SCAN+rVV10", "starting_structure": "a calculated one from the Alexandria database"}, "values": {"sites": {"Rb1": {"Vzz_1e21_V_per_m2": -3.8, "asymmetry": 0.09, "Vzz_axis": "at 46° to its shortest bond (to Te)", "isotope": "87Rb", "quadrupole_coupling_size_MHz": 12.3, "highest_NQR_line_MHz": 6.14}, "Rb2": {"Vzz_1e21_V_per_m2": -3.73, "asymmetry": 0.04, "Vzz_axis": "at 45° to its shortest bond (to Te)", "isotope": "87Rb", "quadrupole_coupling_size_MHz": 12.0, "highest_NQR_line_MHz": 6.02}, "U": {"Vzz_1e21_V_per_m2": null}, "Ge": {"Vzz_1e21_V_per_m2": 2.29, "asymmetry": 0.58, "isotope": "73Ge", "quadrupole_coupling_size_MHz": 10.9, "highest_NQR_line_MHz": 1.76}, "Te1": {"Vzz_1e21_V_per_m2": 14.1, "asymmetry": 0.14}, "Te2": {"Vzz_1e21_V_per_m2": -14.5, "asymmetry": 0.2}}}, "ground_state": {"method": "r²SCAN+rVV10", "program": "dft", "energy_above_hull_meV_per_atom": 50, "magnetic_order": "antiferromagnetic"}, "notes_on_the_results": {"notes": ["In 10²¹ V/m², Vzz comes out as −14.3 (asymmetry 0.73) at U. That isn't given as a value, since the f shell may be partly filled, and this calculation can't be relied on for which of its orbitals are filled.", "The remaining notes are on the crystal's structure and ground state.", "In r²SCAN+rVV10, a gap as narrow as this crystal's is often half the real one, or less."]}, "run_times": {"this_property": ["r²SCAN+rVV10 single point with electric field gradients (16 atoms, 72 k-points, spin-polarised): 4.2 min on 16 vCPUs (Intel Xeon)."]}}